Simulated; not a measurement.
{"formula": "PrOBr", "space_group": "P4/nmm", "property": "point defect", "of": {"defect": "N on O's site"}, "method": {"name": "r²SCAN+rVV10 supercell at one k-point, searched from several starting structures in PBEsol, relaxed in VASP, given its energies by single points in our DFT code, corrected for its size, and set against HSE06's band edges", "program": "VASP 6.6.1 for the supercells' structures, with our DFT code for their energies, our DFT code for the band edges and the permittivity, our DFT code for the search for higher spins, and pydefect 0.10.1 for the correction", "known_error": "Twenty-four acceptors' levels were 0.26 eV from measured ones on average, and mostly too deep; formation energies were 0.5 eV off for Schottky and Frenkel pairs, nearly all in halides, and a like calculation of neutral oxygen vacancies was 0.8 eV off. All those tests but the oxygen vacancies' had VASP's energies for the supercells, and not our DFT code's. For those energies the cells weren't relaxed again in our DFT code, which would usually change the energies only slightly. A capture's relaxation and emission peak are more sensitive to that."}, "notes": ["Charges from +3 to −1 were calculated, in a supercell of 48 atoms whose images lie 11.0 Å apart. There, at one mean-value k-point, away from Γ, VASP relaxed 19 defect structures with PBEsol, and then, with r²SCAN+rVV10, the best at each charge that the defect held. A relaxation stops, often at its first step in the second functional, once it is predicted to gain under 4 meV more in the first or 8 meV in the second, and that gain is counted. One that runs out of steps may have up to 50 meV left. The size correction (after Kumagai and Oba) uses a static permittivity of 10.6 to 13.8 by axis.", "The competing phases have Pr only as trivalent, so a real phase with another valence could raise the defect's least cost.", "A real Pr ion may take a hole itself, and turn tetravalent, so a state or level that has holes on other atoms may not be real.", "The remaining notes are on the crystal's structure and ground state.", "Pr is calculated as trivalent, with its 4f electrons held in the core, so their moment and levels are left out. Its PAW file is pslibrary's, regenerated with an added f projector that was set by agreement with VASP.", "Pr's filled 4f level can really lie above the anions' bands, and narrow the gap greatly.", "The gap in r²SCAN+rVV10 is usually too narrow, unless a real 4f level lies inside it."], "structure": {"origin_choice": 2, "cell": {"a": 4.107, "c": 7.364}, "sites": [["Pr", "2c", 0.25, 0.25, 0.1613], ["O", "2a", 0.75, 0.25, 0], ["Br", "2c", 0.25, 0.25, 0.636]], "relaxed_in": "r²SCAN+rVV10", "starting_structure": "a measured one from the Crystallography Open Database"}, "values": {"host_band_gap_eV": 5.53, "stable_charges": null, "transition_levels": [{"charges": "+3/+2", "above_valence_band_eV": null, "below_conduction_band_eV": null}, {"charges": "+2/0", "above_valence_band_eV": null, "below_conduction_band_eV": null}, {"charges": "0/-1", "above_valence_band_eV": 1.9, "below_conduction_band_eV": 3.62}], "formation_energy_with_fermi_level_at_valence_band_top_eV": {"+3": null, "+2": null, "+1": null, "0": 1.74, "-1": 3.64}, "formation_energy_with_fermi_level_in_mid_gap_eV": 0.87, "growth_for_these_energies": {"favours_the_defect": "most", "chemical_potentials_from_elements_at_0_K_eV": {"N": -1.03, "O": -5.03}, "in_equilibrium_with": ["N₂ gas at 1000 K and 1 bar", "solid PrN from the Materials Project", "solid Pr₂NBr₃ (structure by analogy)"]}, "unpaired_electrons": {"+3": null, "+2": null, "0": 1, "-1": 0}, "capture_of_a_carrier": {"charge_before": 0, "captures": "electron", "zero_phonon_line_eV": 3.63, "relaxation_energy_eV": null, "mean_phonon_energy_meV": null, "huang_rhys_factor": null, "classical_barrier_to_nonradiative_capture_eV": null, "emission_peak_if_radiative_eV": null, "emission_width_at_300_K_eV": null}}, "ground_state": {"method": "r²SCAN+rVV10", "program": "our DFT code", "energy_above_hull_meV_per_atom": 0, "magnetic_order_without_4f_moments": "none"}, "notes_on_the_results": {"notes": ["Aligned by the mean electrostatic potential, HSE06's valence-band top lies 0.55 eV below r²SCAN+rVV10's, and its conduction-band bottom 0.22 eV above r²SCAN+rVV10's, whose gap is 4.76 eV with the supercell's settings. The 4f electrons of Pr are held in the core, so any band edge, level or trapping that they would bring is left out. Unless it is said below, a deep level stays put while those edges move, so its depth changes by that edge's shift.", "The formation energies and levels are from single points in our DFT code with r²SCAN+rVV10, at the same k-point, on the structures that VASP relaxed: the perfect cell's and the defect's at charges of +3, +2, +1, 0 and −1. The elements' energies are our DFT code's too, as the chemical potentials are. The structures, the spins, the orbitals that decide which states count and the relaxation that follows a capture are VASP's. So are r²SCAN's own gap and band edges above. Our DFT code holds the 4f electrons of Pr in the core too, with an f projector that was set by agreement with VASP.", "At a charge of −1, it has 4 Pr at 2.32 Å, where O had 4 Pr at 2.37 Å. At a charge of 0, with one unpaired electron and 77% of the atoms' spin on one N, it has 4 Pr at 2.42 Å and 4 O at 2.94 Å, where O had 4 Pr at 2.37 Å and 4 O at 2.90 Å. At a charge of +2, with one unpaired electron and 86% of the atoms' spin on one N and one O, it has 1 O at 1.36 Å and 2 Pr at 2.46 Å, where O had 4 Pr at 2.37 Å (of which 2 Pr are now 2.78 Å away), and lies 0.6 Å off the site, and one O atom has moved 1.0 Å towards the defect's site. At a charge of +3, with two unpaired electrons and 86% of the atoms' spin on one N and one O, it has 1 O at 1.28 Å and 2 Pr at 2.55 Å, where O had 4 Pr at 2.37 Å (of which 2 Pr are now 3.09 Å away), and lies 0.9 Å off the site, and one O atom has moved 0.8 Å towards the defect's site.", "Where a closed shell's last filled and first empty orbitals lay close in energy and were at least partly localised, our DFT code relaxed it in r²SCAN+rVV10 both without spin and as a triplet. For the charge of +3, where they lay 0.74 eV apart, the triplet was then relaxed in VASP too, and there it lies 0.50 eV lower than the closed shell, and so takes its place. No state with opposed spins and no net moment was sought.", "At a charge of 0 the defect can capture an electron from the conduction-band bottom, which frees 3.63 eV. The energy that the atoms then give to phonons is too sensitive to the small forces that were left on the initial structure, so it isn't given, and nor is what follows from it. Any error in HSE06's gap passes into these energies.", "Br₂, N₂ and O₂ are taken as no richer than at 1000 K and 1 bar, and all else is at 0 K. With the Fermi level near enough to the valence-band top, or less than 1.89 eV below the conduction-band bottom, its energy is below zero, so it would form until it had pushed the Fermi level back.", "Each charge's spin was chosen at a k-point that splits degenerate levels, and in PBEsol unless another came close there or a triplet was run as above, so a higher one may be the true one. Only the nearest neighbours are listed, so longer bonds may be left out. HSE06 often makes so wide a gap too narrow, by a few tenths of an eV or, in the widest, by over 2 eV, so levels may lie further from one edge or both than is given, and one just inside the true gap may be missed. The edges' error also passes into the formation energies of charged states, and of those with a shallow or localised carrier.", "With two or more holes, this defect may have a lower structure than the search found, since the atoms around it can then bond or move in more ways than were tried. So the values that this is likeliest to change aren't given, and the others are for the structures that were found."]}, "run_times": {"this_property": ["Our DFT code, r²SCAN single point, 2 runs (6 atoms): 6 s (64 k-points) and 9 s (294 k-points) on 4 vCPUs (AMD EPYC).", "Our DFT code, r²SCAN single point with band energies, 3 runs (6 atoms): from 5 s (144 k-points, bands at 4 k-points) to 8 s (64 k-points, bands at 66 k-points) on 4 vCPUs (AMD EPYC), summing to 20 s.", "Our DFT code, HSE06 single point with band energies (6 atoms, 75 k-points, bands at 3 k-points): 34 s on 16 vCPUs (AMD EPYC).", "Our DFT code, r²SCAN DFPT Γ-point phonons, permittivity and Born charges with their ground state (6 atoms, 64 k-points, 64-point k-mesh for the field's response in a reduced basis, 288-point k-mesh for the sum of the electric susceptibility): 91 s on 4 vCPUs (AMD EPYC).", "pydefect, finite-size charge corrections, 25 runs: 1 to 4 s each on 4 vCPUs (AMD EPYC), summing to 57 s.", "Our DFT code, r²SCAN+rVV10 relaxation of a supercell's atoms, to compare its spins, 2 runs (48 atoms, 1 k-point): 1.7 min (3 steps) and 2.6 min (spin-polarised, 4 steps) on 4 vCPUs (Intel Xeon).", "Our DFT code, r²SCAN+rVV10 single point, 6 runs (48 atoms, 1 k-point): from 7 s (charged cell) to 25 s (spin-polarised, charged cell) on 16 vCPUs (Intel Xeon), summing to 88 s.", "Our DFT code, r²SCAN+rVV10 single point with band energies (6 atoms, 144 k-points, bands at 4 k-points): 15 s on 16 vCPUs (Intel Xeon).", "Its runs, timed or not, include those on the perfect crystal, and any on an element, but not those behind its hull of competing phases."]}}